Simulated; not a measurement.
{"title": "CH₃Cl breaking its C–Cl bond, on bare Re(0001)", "sort": "an etchant's dissociation", "process": "chemical etching, by neutral molecules or atoms in a vacuum, with no ions, light or solvent", "equation": "the surface + CH₃Cl(g) → CH₃ (on 3 Re) + Cl (on 3 Re)", "notation": "A star marks an atom that is bound to the rest of the solid, a dot a dangling bond, and (g) one molecule or atom in the gas.", "surface": "bare Re(0001).", "molecules": ["CH₃Cl, chloromethane"], "series": [{"series": "A molecule breaks one of its bonds on a bare surface (the surface: bare Re(0001))", "what_changes": "the etchant", "here": "CH₃Cl"}, {"series": "A molecule breaks one of its bonds on a bare surface (the etchant: CH₃Cl)", "what_changes": "the surface and its site", "here": "bare Re(0001)"}], "method": {"slab": "The slab was cut from the bulk crystal, with 4 atomic layers. The lowest 2 are held at the bulk's places. For this record DFT relaxed all but the 32 held atoms of the slab's 64 (Re₆₄), in a periodic cell of 11.01 by 11.01 Å at 120° (1.05 nm²) that is 22.5 Å high.", "dft": "Plane-wave PAW DFT, with a cutoff of 510 eV (around which the plane waves fade out), a 3×3 mesh of k-points centred on Γ, Gaussian smearing of 0.2 eV and a dipole correction. Each gas is one molecule in a box, at the same cutoff. Structures were converged on r²SCAN+rVV10's own forces, to 0.03 eV/Å unless a doubt says otherwise, by our optimiser, in which a learned potential only chooses the next point. Each energy is then a single point with a search for lower electronic states, magnetic ones included. The values in rev-vdW-DF2 and RPBE are such single points on r²SCAN+rVV10's structures, and not those methods' own minima or saddles. RPBE has no dispersion term, so can put a state that dispersion binds, as it does a large adsorbed molecule, far too high.", "search": "Paths were searched with the potential PET-MAD (PET-MAD-S 1.6, learned from r²SCAN without spin), with D3(BJ) added. From 2 choices of reacting atoms it relaxed 103 poses with the bonds half made, tried to climb from 20 of them to saddles, and drove the bonds from 10 other starts, and found 11 paths, repeats included. The choices were of these sorts: with only Cl drawn to Re; with Cl drawn to Re and C to Re. 3 of the lowest paths were then tried in DFT. The record gives one that runs downhill from the gas if there is one, and otherwise the lowest, preferring those without side reactions. Each saddle has a negative curvature in DFT, and was followed down on both sides. A lower path, or another reaction altogether, may exist. Any barrier between the gas and the path's start wasn't searched for in DFT. Beside those counts, a second search from 35 new starts, with another learned potential, offered DFT no further path. The lowest product was sought from poses of the whole gas, and then by 375 relaxations in another learned potential, with the fragments set down at random sites or as in like cases' products. DFT relaxed 4 of the forms that those searches gave. The times that are listed leave out those searches' runs on the potentials.", "zero_point_terms": "They are harmonic, from the vibrations of 7 atoms at and around the reacting bonds, with all the others held.", "warnings": "The optimiser's points go through the program's interface for dynamics, which can warn of a trajectory's energy whenever the search jumps to an unrelated structure. A real change of electronic state at a given structure shows against its single point, and is then listed as a doubt."}, "known_errors": ["This sort of step hasn't been checked against measurements. Where 17 saddles from the same search were set against experiments, mostly for small molecules on silicon and metals, r²SCAN+rVV10's energy from the gas was off by 0.38 eV on average (70% of their mean size), and too low in 16. In a related check of 14 measured bonds of H, O, Cl and I atoms to metals, r²SCAN+rVV10 overbound by a mean 12% (28% in the four with a halogen), where RPBE erred by 5%.", "In a random 44 steps with a whole barrier, a harder search from another seed moved that by a mean 0.04 eV (3%), and lowered no highest saddle by over 0.05 eV, but in two it found only a barrier 0.3 or 0.5 eV (5 or 48%) higher. Of eight with a partial or stray path, it lowered one by 1.05 eV (75% of those barriers' mean). Of 11 with no barrier, it gave a saddle in one. ", "Energies are electronic ones, extrapolated to no smearing, with no zero-point, thermal or entropy terms and no spin–orbit coupling. They hold for this slab and coverage, and the slab's size wasn't varied for this case."], "reacting_bonds": {"mechanism_searched": "One C–Cl bond parts. The halves were drawn towards open atoms of the surface, but are free to end anywhere, or to part further.", "site_and_mechanism": "with Cl drawn to Re and C to Re", "bonds_to_break": ["Cl69–C65"], "pairs_that_the_search_drew_together": ["Re49–Cl69", "Re50–C65"]}, "outcome": "One saddle was found on the path.", "values": [{"quantity": "barrier", "definition": "The energy of the saddle less that of the path's start.", "eV": {"r²SCAN+rVV10": 0.47, "rev-vdW-DF2": 0.46, "RPBE": 0.5}, "agreement": "The slab's 2 methods with dispersion span 0.01 eV, or 2% of r²SCAN+rVV10's value.", "zero_point_term_to_add_eV": {"r²SCAN+rVV10": -0.1}}, {"quantity": "saddle's energy from the gas", "definition": "The energy of the saddle less that of the reactants apart. It's negative where the saddle lies below the gas's level.", "eV": {"r²SCAN+rVV10": -0.25, "rev-vdW-DF2": -0.13, "RPBE": 0.55}, "agreement": "The slab's 2 methods with dispersion agree on the sign, and span 0.12 eV, or 48% of r²SCAN+rVV10's value. RPBE, without dispersion, has the opposite sign to r²SCAN+rVV10.", "zero_point_term_to_add_eV": {"r²SCAN+rVV10": -0.07}}, {"quantity": "reverse barrier", "definition": "The energy of the saddle less that of the path's end.", "eV": {"r²SCAN+rVV10": 2.85, "rev-vdW-DF2": 2.53, "RPBE": 2.16}, "agreement": "The slab's 2 methods with dispersion span 0.32 eV, or 11% of r²SCAN+rVV10's value.", "zero_point_term_to_add_eV": {"r²SCAN+rVV10": 0.0}}, {"quantity": "largest rise", "definition": "Each method's own largest rise from one state to a later one, between the reactants and the products, among the states that it calculated. In r²SCAN+rVV10 it's from the path's start to the saddle.", "eV": {"r²SCAN+rVV10": 0.47, "rev-vdW-DF2": 0.46, "RPBE": 0.55}, "agreement": "The slab's 2 methods with dispersion span 0.01 eV, or 2% of r²SCAN+rVV10's value.", "zero_point_term_to_add_eV": {"r²SCAN+rVV10": -0.1}}, {"quantity": "adsorption energy", "definition": "The energy of the path's start less that of the reactants apart. It's negative where the gas binds, before it reacts. Only places near the reacting sites were searched.", "eV": {"r²SCAN+rVV10": -0.72, "rev-vdW-DF2": -0.59, "RPBE": 0.06}, "agreement": "The slab's 2 methods with dispersion agree on the sign, and span 0.13 eV, or 18% of r²SCAN+rVV10's value. RPBE, without dispersion, has the opposite sign to r²SCAN+rVV10.", "zero_point_term_to_add_eV": {"r²SCAN+rVV10": 0.03}}, {"quantity": "reaction energy", "definition": "The energy of the path's end less that of the reactants apart. It's negative where the step releases energy. The product is the minimum in which this path ends, and may not be the lowest.", "eV": {"r²SCAN+rVV10": -3.11, "rev-vdW-DF2": -2.66, "RPBE": -1.61}, "agreement": "The slab's 2 methods with dispersion agree on the sign, and span 0.45 eV, or 14% of r²SCAN+rVV10's value. RPBE, without dispersion, has the same sign as r²SCAN+rVV10.", "zero_point_term_to_add_eV": {"r²SCAN+rVV10": -0.07}}], "rate_constants": {"about": "log₁₀ of rates in s⁻¹ over one saddle at one site, by harmonic transition-state theory. Each takes its method's energies, and r²SCAN+rVV10's quantum vibrations of the atoms that the zero-point terms cover, with those under 50 cm⁻¹ raised to that. The spread is that of the methods with dispersion. It isn't the whole error, since tunnelling, other paths, anharmonic motion and the other atoms' entropy are left out. None is given where a barrier is too low for the theory, or from a molecule that the method binds by under 3kT. They haven't been checked against measurements, and aren't rates of growth or etching.", "tables": [{"of": "From the gas over the saddle. It's for a free site and an ideal gas at 1 Torr, and holds while adsorbed molecules mostly desorb again. None is given where they would mostly fill the site.", "rates": [{"celsius": 250, "log10_per_second": {"r²SCAN+rVV10": null, "rev-vdW-DF2": 4.4, "RPBE": -2.2}}, {"celsius": 600, "log10_per_second": {"r²SCAN+rVV10": null, "rev-vdW-DF2": 4.2, "RPBE": 0.2}}]}, {"of": "From the path's start over the saddle. The molecule can desorb instead, so this doesn't rank gases by how readily they react.", "rates": [{"celsius": 25, "log10_per_second": {"r²SCAN+rVV10": 6.5, "rev-vdW-DF2": 6.6, "RPBE": null}, "spread_in_decades": 0.1}, {"celsius": 250, "log10_per_second": {"r²SCAN+rVV10": 9.4, "rev-vdW-DF2": 9.5, "RPBE": null}, "spread_in_decades": 0.1}, {"celsius": 600, "log10_per_second": {"r²SCAN+rVV10": 11.1, "rev-vdW-DF2": 11.2, "RPBE": null}, "spread_in_decades": 0.1}]}, {"of": "Backwards from the path's end over the saddle.", "rates": [{"celsius": 25, "log10_per_second": {"r²SCAN+rVV10": -34.2, "rev-vdW-DF2": -28.7, "RPBE": -22.4}, "spread_in_decades": 5.5}, {"celsius": 250, "log10_per_second": {"r²SCAN+rVV10": -13.0, "rev-vdW-DF2": -9.8, "RPBE": -6.3}, "spread_in_decades": 3.2}, {"celsius": 600, "log10_per_second": {"r²SCAN+rVV10": -1.7, "rev-vdW-DF2": 0.2, "RPBE": 2.3}, "spread_in_decades": 1.9}]}]}, "notes": ["A separate search over sites and conformers found no product of this equation alone that lies more than 0.05 eV below this path's.", "rev-vdW-DF2's values are less sure, since the program warned of the path's start and the saddle (density in vacuum).", "RPBE's values are less sure, since the program warned of the path's start and the saddle (density in vacuum)."], "states": {"about": "All of these are r²SCAN+rVV10's, unless a key names another method. An atom's number is its place in the cell, and a bonded neighbour is any atom within about 1.3 times the sum of the covalent radii, which at a saddle can be a mere contact. Energies count from the surface before the step, with any arriving gas far away. An imaginary wavenumber is from DFT's curvature along a direction that the optimiser's model gave, so its size is a lower limit. Stiff vibrations are the harmonic ones above 1300 cm⁻¹, of the atoms around the reacting bonds alone. Atoms' moments are Hirshfeld's. Where a molecule has no bound empty level, its LUMO is a state of its box. A d band's centre is taken from 10 eV below the Fermi level to 5 eV above. The dipole is the whole cell's, and is positive where its positive end is on top.", "in_order": [{"state": "the surface before the step", "is": "a minimum", "bonded_neighbours_Å": {"Re49": "9 Re at 2.62 to 2.75", "Re50": "9 Re at 2.63 to 2.75"}, "bader_charges_e": {"Re49": -0.08, "Re50": -0.08}, "work_function_eV": 5.12, "d_band_centres_from_the_fermi_level_eV": {"Re49": -0.62, "Re50": -0.62}, "dipole_e_Å": 0.11}, {"state": "the arriving gas", "is": "a molecule of CH₃Cl", "lengths_Å": {"Cl69–C65": 1.78}, "stiff_vibrations_per_cm": [1375, 1478, 1480, 3066, 3168, 3169], "bonded_neighbours_Å": {"C65": "H68 1.09, H67 1.09, H66 1.09, Cl69 1.78", "Cl69": "C65 1.78"}, "bader_charges_e": {"C65": 0.17, "Cl69": -0.3}, "homo_lumo_gap_eV": {"r²SCAN+rVV10": 7.02}}, {"state": "the path's start", "is": "a minimum", "energy_eV": -0.72, "lengths_Å": {"Cl69–C65": 1.8, "Re49–Cl69": 3.85, "Re50–C65": 3.64}, "stiff_vibrations_per_cm": [1350, 1446, 1451, 3033, 3136, 3165], "bonded_neighbours_Å": {"Re49": "9 Re at 2.61 to 2.77", "Re50": "Cl69 2.58, 9 Re at 2.67 to 2.77", "C65": "H67 1.09, H66 1.09, H68 1.09, Cl69 1.80", "Cl69": "C65 1.80, Re50 2.58"}, "bader_charges_e": {"Re49": -0.07, "Re50": 0.04, "C65": 0.12, "Cl69": -0.3, "sum over the atoms from the gas": 0.0}, "work_function_eV": 4.33, "dipole_e_Å": 0.57, "other_bonds_since_the_reactants": "Re50–Cl69 formed"}, {"state": "the saddle", "is": "a saddle", "energy_eV": -0.25, "lengths_Å": {"Cl69–C65": 2.24, "Re49–Cl69": 2.52, "Re50–C65": 4.15}, "imaginary_wavenumber_per_cm": 386, "stiff_vibrations_per_cm": [1410, 1412, 3091, 3255, 3266], "bonded_neighbours_Å": {"Re49": "Cl69 2.52, 9 Re at 2.64 to 2.82", "Re50": "Cl69 2.51, 9 Re at 2.64 to 2.82", "C65": "H66 1.08, H67 1.08, H68 1.08", "Cl69": "Re50 2.51, Re49 2.52, Re61 2.76"}, "bader_charges_e": {"Re49": 0.05, "Re50": 0.05, "C65": -0.03, "Cl69": -0.47, "sum over the atoms from the gas": -0.32}, "moments_muB": {"cell": 0.5, "Re49": -0.02, "Re50": -0.02, "C65": 0.37, "Cl69": 0.03}, "work_function_eV": 4.44, "dipole_e_Å": 0.51, "other_bonds_since_the_reactants": "Re61–Cl69 formed"}, {"state": "the path's end", "is": "a minimum", "energy_eV": -3.11, "lengths_Å": {"Cl69–C65": 4.77, "Re49–Cl69": 2.51, "Re50–C65": 4.5}, "stiff_vibrations_per_cm": [1304, 1308, 2718, 2764, 2765], "bonded_neighbours_Å": {"Re49": "Cl69 2.51, 9 Re at 2.63 to 2.86", "Re50": "Cl69 2.51, 9 Re at 2.63 to 2.86", "C65": "H68 1.12, H66 1.12, H67 1.12, Re54 2.30, Re58 2.32, Re59 2.32", "Cl69": "Re61 2.50, Re50 2.51, Re49 2.51"}, "bader_charges_e": {"Re49": 0.07, "Re50": 0.06, "C65": -0.53, "Cl69": -0.56, "sum over the atoms from the gas": -1.0}, "work_function_eV": 4.62, "dipole_e_Å": 0.4, "other_bonds_since_the_reactants": "Re50–Cl69, Re54–C65, Re58–C65, Re59–C65 and Re61–Cl69 formed"}]}, "structures": {"about": "Positions in Å of the reacting groups and the atoms that hold them, with the vacuum along +z. The minima and saddles are r²SCAN+rVV10's. The slab is periodic in its plane, so two bonded atoms may be printed a cell apart.", "the path's start": "Re49 1.38 0.78 12.60; Re50 0.00 3.18 12.68; Re54 2.77 3.18 12.59; Re58 5.50 3.18 12.61; Re59 4.13 5.56 12.61; Re61 -1.38 0.78 12.60; C65 1.39 3.82 15.99; H66 1.44 4.86 15.68; H67 1.29 3.72 17.07; H68 2.23 3.25 15.60; Cl69 -0.11 3.12 15.26", "the saddle": "Re49 1.40 0.78 12.65; Re50 0.00 3.21 12.65; Re54 2.78 3.19 12.59; Re58 5.51 3.17 12.62; Re59 4.12 5.57 12.62; Re61 -1.41 0.77 12.62; C65 1.29 2.37 16.50; H66 0.67 3.21 16.79; H67 1.22 1.47 17.10; H68 2.24 2.59 16.05; Cl69 0.20 1.71 14.65", "the path's end": "Re49 1.43 0.77 12.64; Re50 0.00 3.23 12.64; Re54 2.74 3.17 12.63; Re58 5.54 3.15 12.65; Re59 4.12 5.60 12.65; Re61 -1.43 0.76 12.66; C65 4.12 3.97 14.29; H66 4.12 4.99 14.75; H67 3.23 3.45 14.74; H68 5.01 3.45 14.75; Cl69 0.00 1.59 14.54"}, "run_times": ["search for the step's paths with the learned potential PET-MAD and D3(BJ) (69 atoms): 2,085 s on 16 vCPUs (Intel Xeon).", "starts for a second search with the learned potential PET-MAD and D3(BJ) (69 atoms): 197 s on 8 vCPUs (AMD EPYC).", "searches for saddles and their ends with a learned potential, and not DFT (69 atoms): 49 s on one shared H100.", "r²SCAN+rVV10 relaxation, with the learned potential PET-MAD choosing the steps, 8 runs (64 to 69 atoms): 150 to 469 s each on 16 vCPUs (AMD EPYC, AMD EPYC 9755, Intel Xeon, Intel Xeon 6975P-C).", "r²SCAN+rVV10 single point, with a search for lower electronic states, 14 runs (64 to 69 atoms): 377 to 1,652 s each on 16 vCPUs (AMD EPYC, AMD EPYC 9755, AMD EPYC 9R45, Intel Xeon, Intel Xeon 6975P-C, Intel Xeon Platinum 8259CL).", "r²SCAN+rVV10 relaxation of a molecule in the DFT code, with the learned potential PET-MAD choosing the steps (5 atoms): 14 s on 8 vCPUs (AMD EPYC).", "r²SCAN+rVV10 single point of a molecule in the DFT code, with a search for lower electronic states (5 atoms): 18 s on 8 vCPUs (AMD EPYC).", "r²SCAN+rVV10 search for saddles and their ends in the DFT code, with the learned potential PET-MAD choosing the steps, 2 runs (69 atoms): 2,474 to 8,977 s each on 16 vCPUs (AMD EPYC).", "rev-vdW-DF2 single point of a molecule in the DFT code, with a search for lower electronic states (5 atoms): 15 s on 8 vCPUs (AMD EPYC).", "RPBE single point of a molecule in the DFT code, with a search for lower electronic states (5 atoms): 9 s on 8 vCPUs (AMD EPYC).", "rev-vdW-DF2 single point, with a search for lower electronic states (64 atoms): 274 s on 16 vCPUs (AMD EPYC).", "RPBE single point, with a search for lower electronic states (64 atoms): 221 s on 16 vCPUs (AMD EPYC).", "rev-vdW-DF2 single points on 3 structures in the DFT code, with a search for lower electronic states (69 atoms): 1,380 s on 16 vCPUs (AMD EPYC 9755).", "RPBE single points on 3 structures in the DFT code, with a search for lower electronic states (69 atoms): 1,031 s on 16 vCPUs (AMD EPYC).", "r²SCAN+rVV10 force constants by finite differences in the DFT code, 4 runs (64 to 69 atoms): 311 to 4,051 s each on 16 vCPUs (AMD EPYC, Intel Xeon).", "r²SCAN+rVV10 force constants by finite differences in the DFT code (5 atoms): 63 s on 8 vCPUs (AMD EPYC)."]}